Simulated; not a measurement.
{"formula": "La2Ni4ZnSn3", "space_group": "P-4m2", "property": "relaxed structure and formation energy", "method": {"name": "r²SCAN", "program": "dft", "known_error": "On alloys and other crystals with few anions or none in our tests, it missed measured formation enthalpies by 0.05 eV per atom and volumes by 1.5% on average. Its competing phases and elements may have used any of our builds. Put on one zero, their energies agreed within 0.13 meV per atom in nine of ten, but about one magnetic run in fifty ended in another state."}, "notes": ["A learned potential took the relaxation's first steps, and DFT finished it. No distortion of lower symmetry was looked for, except any that an order of spins or orbitals brings, so the crystal may be unstable against one.", "The values with spin–orbit coupling rest on a further run, with no atom moved. All the others leave it out.", "The hull is built from a list of measured and predicted phases of these elements, in the same method. Most of those were relaxed by a learned potential and then loosely by DFT, which in a few left the potential's cell as it was.", "In our tests the cohesive energies of 22 transition metals missed by 0.4 eV per atom on average, and a compound carries its elements' errors in proportion.", "The states at the Fermi level are averaged over about 0.1 eV.", "A label such as Ni1 counts that element's sites, in the structure's order.", "Our list of phases has no other structure of this formula, so none was compared.", "r²SCAN puts grey tin, the reference for Sn, about 0.1 eV per atom too far below white tin, the metal (against the real difference in Mehl et al., arXiv:2010.07168). So a metal's formation energy can be about 0.1 eV too high for each Sn atom, as our fit to measured intermetallics also finds, with a wide scatter. That changes its energy above the hull only where elemental Sn is a competing phase."], "structure": {"cell": {"a": 4.44, "c": 9.956}, "sites": [["La", "2g", 0, 0.5, 0.2447], ["Ni", "1a", 0, 0, 0], ["Ni", "1b", 0.5, 0.5, 0], ["Ni", "2g", 0, 0.5, 0.6188], ["Zn", "1c", 0.5, 0.5, 0.5], ["Sn", "1d", 0, 0, 0.5], ["Sn", "2g", 0, 0.5, 0.8729]], "relaxed_in": "r²SCAN", "before_relaxation": {"source": "a calculated one from the Alexandria database", "space_group": "P-4m2", "cell": {"a": 4.467, "c": 10.038}, "sites": [["La", "2g", 0, 0.5, 0.2443], ["Ni", "1a", 0, 0, 0], ["Ni", "1b", 0.5, 0.5, 0], ["Ni", "2g", 0, 0.5, 0.6201], ["Zn", "1c", 0.5, 0.5, 0.5], ["Sn", "1d", 0, 0, 0.5], ["Sn", "2g", 0, 0.5, 0.8723]]}}, "values": {"formation_energy_eV_per_atom": -0.513, "energy_above_hull_meV_per_atom": 26, "cohesive_energy_eV_per_atom": 4.29, "band_gap_eV": 0.0, "states_at_fermi_level_per_eV_per_atom": 0.67, "unenhanced_sommerfeld_coefficient_mJ_per_K2_per_mol_of_atoms": 1.59, "density_g_per_cm3": 7.9, "volume_Å3_per_atom": 19.63, "magnetic_order": "none", "formation_energy_with_spin_orbit_eV_per_atom": -0.514, "band_gap_with_spin_orbit_eV": 0.0, "states_at_fermi_level_with_spin_orbit_per_eV_per_atom": 0.68, "dimensions_of_bonding": 3, "is_polar": false, "nearest_neighbours_Å": {"Ni–Sn": 2.52, "Ni–Zn": 2.52, "La–Ni": 3.3}, "neighbours": {"La": "8 Ni (4 at 3.30 and 4 at 3.42 Å), 6 Sn (4 at 3.35 and 2 at 3.38 Å) and 2 Zn at 3.38 Å [1 more Sn at 3.70 Å]", "Ni1 and Ni2": "4 Sn at 2.56 Å, 4 Ni at 3.14 Å and 4 La at 3.30 Å", "Ni3": "2 Zn at 2.52 Å, 3 Sn (2 at 2.52 and 1 at 2.53 Å) and 4 La at 3.42 Å", "Zn": "4 Ni at 2.52 Å, 4 Sn at 3.14 Å and 4 La at 3.38 Å", "Sn1": "4 Ni at 2.52 Å, 4 Zn at 3.14 Å and 4 La at 3.38 Å", "Sn2": "5 Ni (1 at 2.53 and 4 at 2.56 Å) and 4 La at 3.35 Å [1 more La at 3.70 Å]"}, "lowest_mixture_of_other_formulas": [{"formula": "LaNi2Sn2", "space_group": "P2_1/m", "share_of_atoms": 0.7, "formation_energy_eV_per_atom": -0.578, "structure_is_from": "OQMD"}, {"formula": "LaNi3Zn2", "space_group": "P6/mmm", "share_of_atoms": 0.24, "formation_energy_eV_per_atom": -0.365, "structure_is_by_analogy": true}, {"formula": "LaZnSn", "space_group": "P6_3/mmc", "share_of_atoms": 0.06, "formation_energy_eV_per_atom": -0.77, "structure_is_from": "the Materials Project"}], "energy_above_that_mixture_meV_per_atom": 26}, "notes_on_the_results": {"notes": ["The formation energy is relative to double hcp La, ferromagnetic fcc Ni, hcp Zn and grey Sn.", "No lower state came from starting with parallel or opposed spins."]}, "run_times": {"relaxation_and_ground_state": ["The learned potential PET-OMat, first guess at the structure, which DFT may not use (10 atoms): 8 s on 4 vCPUs (Intel Xeon).", "r²SCAN single point, 9 runs (10 atoms): from 13 s (196 k-points, light settings) to 33 s (192 k-points, spin-polarised, light settings) on 4 vCPUs (AMD EPYC), summing to 3.5 min.", "r²SCAN single point, 3 runs (20 atoms, spin-polarised, light settings): from 26 s (98 k-points) to 76 s (128 k-points) on 16 vCPUs (AMD EPYC), summing to 2.2 min.", "r²SCAN relaxation (10 atoms, 196 k-points, 5 steps): 39 s on 4 vCPUs (AMD EPYC).", "r²SCAN relaxation (10 atoms, 432 k-points, 5 steps): 22 s on 16 vCPUs (AMD EPYC).", "r²SCAN single point with band energies (10 atoms, 256 k-points, bands at 115 k-points): 18 s on 16 vCPUs (AMD EPYC).", "r²SCAN single point with density of states (10 atoms, 147 k-points, 1,176-point k-mesh for the density of states): 15 s on 16 vCPUs (AMD EPYC).", "r²SCAN+SOC single point with density of states (10 atoms, 147 k-points, 1,176-point k-mesh for the density of states): 44 s on 16 vCPUs (AMD EPYC).", "Together these used 80 vCPU-minutes."]}}